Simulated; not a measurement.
{"material": "amorphous Si₀.₆Al₀.₄O₁.₈ on Si", "family": "amorphous insulators on silicon, germanium and other cubic channels", "design": {"channel": "Si", "host": "Si", "guest": "Al", "share": 0.4, "nitrogen": 0}, "what": "one periodic stack of amorphous Si₀.₆Al₀.₄O₁.₈ and Si(001), with two interfaces", "formula": "Al18O97Si115", "method": "A stack is periodic, with two abrupt interfaces on Si(001), and has no native oxide, interlayer, hydrogen or fixed charge. The insulator has just enough extra anions to take the electrons of the faces' cut bonds. The insulator was melted and quenched between the faces by the learned potential PET-MAD, with every mass set to 25 u, under restraints that keep the channel whole, its back bonds free of anions, the anions apart and the film unpolarised. Then r²SCAN relaxed it for up to about eight steps at one k-point, with the channel's inner planes held, and lined up the two sides by the potentials at their atoms. The insulator's edges are medians over 6 cells of the glass alone, which PET-MAD quenched and r²SCAN relaxed. They are from PBE0 with 1/ε∞ of exact exchange, in one snapshot of PET-MAD's zero-point and 300 K vibrations. The channel's edges are HSE06's at r²SCAN's lattice, with the valence edge raised as spin–orbit coupling raises r²SCAN's. The code is our DFT code, but for the channel's lattice and spin–orbit shift and the glass's ε∞, which are VASP's.", "check_against_measurements": {"summary": "This method failed its check, against internal photoemission from one group on 12 channels and photoemission from seven groups on silicon. Between channels, a change in the insulator's conduction edge over the channel's valence edge was 0.68 eV off (root mean square), where 0.5 was allowed and predicting no change gives 0.70. A change of insulator was 0.69 eV off for electrons, against 0.64, and 0.87 for holes, against 0.92. Without silica, both were about twice as far off as predicting no change. Against internal photoemission, the conduction edges of insulators other than silica lay 0.5 eV too low on silicon, on average, and 0.5 eV too high on germanium. Barriers for holes were 0.7 eV too high on average, and Al₂O₃'s and HfO₂'s on silicon 0.9 to 2.3 eV too high. Nine of the alloy channels weren't compared, SiGe among them. The channel's gap, which the barrier for electrons subtracts, is unchecked, as are the density, the permittivity and the bonds.", "properties": {}}, "caveats": ["The potential feels no long-range field, and it sets where the ions near the interface end up, and so the interface's dipole. Melting eight pairs again in r²SCAN moved their mean barriers by up to 0.7 eV, and the standard errors leave that out.", "A stack has a gap if r²SCAN gives it over 0.3 eV at its one k-point. The others are averaged in, and the mean is unsound if they are the majority.", "By our own rule, a cell is partly crystallised if its cations' strongest Bragg peak is over half a perfect crystal's. Glassy ones have 0.15 to 0.4 of it, and some lie between.", "The hybrid's gaps of these glasses can miss those of real films by about 2 eV either way. Silica's is 9.9 eV against a measured 8.9 (Afanas'ev and Stesmans, 2000)."], "against_photoemission": "This very pair wasn't compared. In the check's Si₀.₆Hf₀.₄O₂ on Si, the insulator's conduction edge over the channel's valence edge is 0.28 eV above one group's measured value, and the barrier for holes is 1.22 eV above one group's measured value. In the check's SiO₂ on Si, the insulator's conduction edge over the channel's valence edge is 0.11 eV below the median of 3 series of measurements (whose values span 0.2 eV), and the barrier for holes is 1.13 eV above the median of 5 series of measurements (whose values span 0.5 eV). This design may miss by another amount.", "this_stack": {"electron_barrier_ev": 1.131, "hole_barrier_ev": 6.462, "r2scan_gap_at_one_k_point_ev": 0.678}, "mean_of_all_stacks": {"electron_barrier_ev": 2.548, "hole_barrier_ev": 5.043, "percent_with_a_gap": 90.0}, "partly_crystallised": false, "strongest_bragg_peak_of_the_cations": 0.245, "mean_atom_of_the_channel_faces": {"bonds_to_insulator_anions": 2.062, "bonds_to_insulator_cations": 0.0, "bonds_along_the_face": 0.0, "share_with_under_four_bonds": 0.0}, "largest_force_left_ev_angstrom": 0.067, "quench_ps": 13.8, "structure_from_learned_potential": {"lattice_angstrom": [[10.88, 0.0, 0.0], [0.0, 10.88, 0.0], [0.0, 0.0, 32.677]], "sites_fractional": [["Si", 0.9878, 0.9779, 0.42], ["Si", 0.2543, 0.2723, 0.4143], ["Si", 0.98, 0.4744, 0.4143], ["Si", 0.2781, 0.7924, 0.4162], ["Si", 0.5013, 0.9811, 0.4201], ["Si", 0.7436, 0.3555, 0.4328], ["Si", 0.4616, 0.4755, 0.4098], ["Si", 0.7726, 0.7828, 0.413], ["Si", 0.122, 0.3766, 0.3711], ["Si", 0.3776, 0.1234, 0.3802], ["Si", 0.1256, 0.88, 0.3742], ["Si", 0.3702, 0.6365, 0.3744], ["Si", 0.6202, 0.369, 0.3743], ["Si", 0.875, 0.1257, 0.3796], ["Si", 0.6315, 0.8853, 0.3722], ["Si", 0.8743, 0.6252, 0.3758], ["Si", 0.9956, 0.2441, 0.3337], ["Si", 0.2525, 0.005, 0.3341], ["Si", 0.0022, 0.7481, 0.3336], ["Si", 0.2498, 0.5048, 0.3323], ["Si", 0.4965, 0.2423, 0.334], ["Si", 0.7577, 0.0097, 0.333], ["Si", 0.5049, 0.7527, 0.3331], ["Si", 0.7472, 0.501, 0.3335], ["Si", 0.125, 0.125, 0.2913], ["Si", 0.375, 0.375, 0.2913], ["Si", 0.125, 0.625, 0.2913], ["Si", 0.375, 0.875, 0.2913], ["Si", 0.625, 0.125, 0.2913], ["Si", 0.875, 0.375, 0.2913], ["Si", 0.625, 0.625, 0.2913], ["Si", 0.875, 0.875, 0.2913], ["Si", 0.0, 0.0, 0.2497], ["Si", 0.25, 0.25, 0.2497], ["Si", 0.0, 0.5, 0.2497], ["Si", 0.25, 0.75, 0.2497], ["Si", 0.5, 0.0, 0.2497], ["Si", 0.75, 0.25, 0.2497], ["Si", 0.5, 0.5, 0.2497], ["Si", 0.75, 0.75, 0.2497], ["Si", 0.125, 0.375, 0.2081], ["Si", 0.375, 0.125, 0.2081], ["Si", 0.125, 0.875, 0.2081], ["Si", 0.375, 0.625, 0.2081], ["Si", 0.625, 0.375, 0.2081], ["Si", 0.875, 0.125, 0.2081], ["Si", 0.625, 0.875, 0.2081], ["Si", 0.875, 0.625, 0.2081], ["Si", 0.0, 0.25, 0.1665], ["Si", 0.25, 0.0, 0.1665], ["Si", 0.0, 0.75, 0.1665], ["Si", 0.25, 0.5, 0.1665], ["Si", 0.5, 0.25, 0.1665], ["Si", 0.75, 0.0, 0.1665], ["Si", 0.5, 0.75, 0.1665], ["Si", 0.75, 0.5, 0.1665], ["Si", 0.125, 0.125, 0.1249], ["Si", 0.375, 0.375, 0.1249], ["Si", 0.125, 0.625, 0.1249], ["Si", 0.375, 0.875, 0.1249], ["Si", 0.625, 0.125, 0.1249], ["Si", 0.875, 0.375, 0.1249], ["Si", 0.625, 0.625, 0.1249], ["Si", 0.875, 0.875, 0.1249], ["Si", 0.9969, 0.0054, 0.0815], ["Si", 0.2451, 0.2562, 0.0821], ["Si", 0.9976, 0.4984, 0.0808], ["Si", 0.2504, 0.7521, 0.084], ["Si", 0.4964, 0.0019, 0.0833], ["Si", 0.7549, 0.2513, 0.0809], ["Si", 0.4933, 0.5031, 0.0839], ["Si", 0.7533, 0.7494, 0.085], ["Si", 0.1224, 0.3734, 0.0361], ["Si", 0.3698, 0.1309, 0.042], ["Si", 0.1307, 0.8824, 0.0435], ["Si", 0.3685, 0.625, 0.0411], ["Si", 0.6217, 0.3844, 0.0436], ["Si", 0.8831, 0.1303, 0.0341], ["Si", 0.6324, 0.8761, 0.0454], ["Si", 0.8687, 0.6284, 0.0408], ["Si", 0.0311, 0.2304, 0.9881], ["Si", 0.2349, 0.0226, 0.9999], ["Si", 0.0169, 0.7442, 0.0056], ["Si", 0.2195, 0.5294, 0.9972], ["Si", 0.5238, 0.2327, 0.0046], ["Si", 0.7178, 0.026, 0.0006], ["Si", 0.5221, 0.7362, 0.008], ["Si", 0.7159, 0.5269, 0.001], ["O", 0.7262, 0.8594, 0.8428], ["O", 0.2724, 0.3876, 0.6384], ["O", 0.8807, 0.533, 0.8102], ["O", 0.5008, 0.5301, 0.4607], ["O", 0.9999, 0.7711, 0.691], ["O", 0.5813, 0.0201, 0.461], ["Al", 0.8899, 0.3346, 0.7947], ["Al", 0.3884, 0.1918, 0.5362], ["Si", 0.7325, 0.5121, 0.8251], ["O", 0.4176, 0.2389, 0.8431], ["O", 0.1116, 0.0509, 0.79], ["O", 0.3231, 0.1893, 0.7463], ["O", 0.4734, 0.8444, 0.5901], ["Si", 0.5641, 0.3597, 0.7057], ["O", 0.8353, 0.6835, 0.9188], ["O", 0.3688, 0.6085, 0.798], ["O", 0.675, 0.3087, 0.4743], ["Al", 0.2837, 0.3211, 0.8424], ["O", 0.532, 0.2284, 0.9544], ["Al", 0.9375, 0.1302, 0.6308], ["O", 0.1757, 0.3488, 0.8774], ["O", 0.5131, 0.8077, 0.8149], ["Al", 0.8395, 0.2663, 0.7159], ["O", 0.6227, 0.8955, 0.5293], ["O", 0.3, 0.9764, 0.9574], ["Si", 0.4679, 0.1025, 0.8468], ["O", 0.6837, 0.072, 0.6433], ["O", 0.7077, 0.213, 0.8967], ["Si", 0.6483, 0.5947, 0.4648], ["O", 0.5155, 0.7278, 0.734], ["O", 0.8868, 0.0939, 0.5825], ["O", 0.4655, 0.3766, 0.742], ["O", 0.8837, 0.0189, 0.8129], ["O", 0.9859, 0.8133, 0.9626], ["O", 0.2344, 0.3981, 0.7165], ["O", 0.8844, 0.422, 0.8925], ["Al", 0.5109, 0.6651, 0.7857], ["O", 0.0064, 0.6034, 0.7457], ["Al", 0.3639, 0.2601, 0.6349], ["O", 0.1331, 0.1213, 0.9849], ["O", 0.6875, 0.5804, 0.5111], ["O", 0.6713, 0.2472, 0.7142], ["Si", 0.9623, 0.755, 0.9171], ["O", 0.418, 0.3272, 0.5089], ["Si", 0.2503, 0.6522, 0.8239], ["O", 0.4993, 0.0539, 0.7072], ["Si", 0.6057, 0.5417, 0.5511], ["O", 0.3091, 0.9569, 0.7431], ["O", 0.266, 0.3736, 0.7941], ["O", 0.7401, 0.3595, 0.8212], ["Si", 0.9923, 0.9175, 0.6926], ["O", 0.2647, 0.511, 0.4962], ["O", 0.6279, 0.3928, 0.5547], ["O", 0.3552, 0.3819, 0.4268], ["O", 0.0821, 0.0149, 0.4579], ["O", 0.5869, 0.1532, 0.5279], ["Si", 0.1904, 0.0456, 0.6442], ["O", 0.759, 0.6901, 0.7286], ["O", 0.0249, 0.1557, 0.5172], ["Al", 0.8029, 0.2987, 0.8687], ["Al", 0.3655, 0.7141, 0.7049], ["O", 0.6231, 0.1287, 0.0185], ["Al", 0.2403, 0.9617, 0.7911], ["O", 0.4161, 0.852, 0.8958], ["O", 0.1735, 0.2357, 0.4546], ["O", 0.6876, 0.0347, 0.9509], ["Al", 0.5982, 0.1418, 0.6795], ["O", 0.0072, 0.2731, 0.9416], ["O", 0.246, 0.5132, 0.9471], ["Si", 0.3771, 0.8702, 0.6231], ["Si", 0.091, 0.6651, 0.7097], ["O", 0.117, 0.5979, 0.8147], ["Si", 0.7449, 0.9373, 0.6455], ["Al", 0.3872, 0.8549, 0.8463], ["Si", 0.6122, 0.1383, 0.9242], ["O", 0.2151, 0.7408, 0.4579], ["O", 0.6728, 0.7315, 0.4487], ["O", 0.3026, 0.1201, 0.6695], ["Al", 0.8851, 0.8778, 0.8386], ["O", 0.0975, 0.1357, 0.6236], ["O", 0.895, 0.9701, 0.6569], ["Si", 0.1409, 0.1253, 0.4872], ["O", 0.2687, 0.1073, 0.5125], ["Al", 0.7408, 0.5361, 0.7359], ["Si", 0.8877, 0.136, 0.5358], ["Si", 0.9868, 0.6358, 0.7936], ["Si", 0.3628, 0.8515, 0.9408], ["Si", 0.6492, 0.0202, 0.506], ["O", 0.9475, 0.271, 0.8428], ["O", 0.5762, 0.0481, 0.817], ["O", 0.945, 0.7701, 0.8037], ["O", 0.1226, 0.5643, 0.6742], ["Si", 0.633, 0.9104, 0.8102], ["O", 0.7248, 0.5072, 0.4355], ["O", 0.6463, 0.5648, 0.7872], ["O", 0.5122, 0.0768, 0.8931], ["O", 0.7494, 0.4652, 0.9581], ["O", 0.797, 0.0514, 0.506], ["O", 0.1064, 0.6269, 0.9963], ["Si", 0.4029, 0.4704, 0.5023], ["O", 0.2524, 0.8078, 0.8189], ["O", 0.3859, 0.8302, 0.6685], ["Al", 0.6253, 0.8066, 0.5742], ["O", 0.6764, 0.8656, 0.6828], ["O", 0.6865, 0.5484, 0.8689], ["Si", 0.2501, 0.4823, 0.6753], ["O", 0.2183, 0.7203, 0.7276], ["O", 0.3512, 0.0098, 0.8319], ["O", 0.8386, 0.4064, 0.7454], ["O", 0.6145, 0.6329, 0.9896], ["O", 0.0676, 0.6472, 0.9076], ["O", 0.0328, 0.5399, 0.4555], ["O", 0.3917, 0.881, 0.4313], ["O", 0.2577, 0.7476, 0.942], ["O", 0.4611, 0.5526, 0.5383], ["Si", 0.6582, 0.796, 0.7253], ["O", 0.367, 0.5726, 0.6807], ["O", 0.2618, 0.9533, 0.6121], ["Al", 0.0262, 0.3344, 0.8922], ["O", 0.6693, 0.8934, 0.7625], ["O", 0.6348, 0.6463, 0.5829], ["Si", 0.6739, 0.2842, 0.5238], ["O", 0.1264, 0.9669, 0.6799], ["O", 0.8939, 0.2268, 0.6697], ["O", 0.2824, 0.6228, 0.8719], ["O", 0.5041, 0.2799, 0.6662], ["O", 0.816, 0.2676, 0.5356], ["O", 0.4754, 0.8193, 0.9702], ["Si", 0.9695, 0.0598, 0.7764], ["Al", 0.7864, 0.537, 0.9128], ["O", 0.9668, 0.8613, 0.8835], ["O", 0.7406, 0.8621, 0.6049], ["O", 0.8934, 0.3573, 0.4301], ["Al", 0.1661, 0.6001, 0.4708], ["O", 0.6404, 0.4812, 0.6992], ["O", 0.9487, 0.9785, 0.7347], ["Si", 0.2119, 0.6286, 0.9168], ["Si", 0.3208, 0.338, 0.7506], ["Si", 0.3585, 0.0735, 0.718], ["O", 0.8801, 0.8745, 0.4326], ["O", 0.3877, 0.1949, 0.5886], ["O", 0.9194, 0.2018, 0.7614]]}, "structure_after_r2scan": {"lattice_angstrom": [[10.88, 0.0, 0.0], [0.0, 10.88, 0.0], [0.0, 0.0, 32.677]], "sites_fractional": [["Si", 0.9815, 0.977, 0.4171], ["Si", 0.2509, 0.2701, 0.4136], ["Si", 0.9761, 0.474, 0.4144], ["Si", 0.274, 0.7895, 0.4155], ["Si", 0.497, 0.9768, 0.4182], ["Si", 0.7431, 0.3458, 0.4305], ["Si", 0.4566, 0.4748, 0.4087], ["Si", 0.7696, 0.7799, 0.4116], ["Si", 0.118, 0.3751, 0.371], ["Si", 0.3756, 0.1223, 0.3798], ["Si", 0.1231, 0.8787, 0.3739], ["Si", 0.3666, 0.6358, 0.374], ["Si", 0.6167, 0.3733, 0.374], ["Si", 0.8594, 0.1325, 0.3832], ["Si", 0.6301, 0.8845, 0.371], ["Si", 0.8716, 0.6228, 0.3751], ["Si", 0.9897, 0.2394, 0.3345], ["Si", 0.2513, 0.003, 0.3337], ["Si", 0.0009, 0.7463, 0.3332], ["Si", 0.2474, 0.5021, 0.3321], ["Si", 0.4963, 0.2425, 0.3339], ["Si", 0.7591, 0.0102, 0.333], ["Si", 0.5033, 0.7513, 0.3326], ["Si", 0.746, 0.5003, 0.3328], ["Si", 0.125, 0.125, 0.2913], ["Si", 0.375, 0.375, 0.2913], ["Si", 0.125, 0.625, 0.2913], ["Si", 0.375, 0.875, 0.2913], ["Si", 0.625, 0.125, 0.2913], ["Si", 0.875, 0.375, 0.2913], ["Si", 0.625, 0.625, 0.2913], ["Si", 0.875, 0.875, 0.2913], ["Si", 0.0, 0.0, 0.2497], ["Si", 0.25, 0.25, 0.2497], ["Si", 0.0, 0.5, 0.2497], ["Si", 0.25, 0.75, 0.2497], ["Si", 0.5, 0.0, 0.2497], ["Si", 0.75, 0.25, 0.2497], ["Si", 0.5, 0.5, 0.2497], ["Si", 0.75, 0.75, 0.2497], ["Si", 0.125, 0.375, 0.2081], ["Si", 0.375, 0.125, 0.2081], ["Si", 0.125, 0.875, 0.2081], ["Si", 0.375, 0.625, 0.2081], ["Si", 0.625, 0.375, 0.2081], ["Si", 0.875, 0.125, 0.2081], ["Si", 0.625, 0.875, 0.2081], ["Si", 0.875, 0.625, 0.2081], ["Si", 0.0, 0.25, 0.1665], ["Si", 0.25, 0.0, 0.1665], ["Si", 0.0, 0.75, 0.1665], ["Si", 0.25, 0.5, 0.1665], ["Si", 0.5, 0.25, 0.1665], ["Si", 0.75, 0.0, 0.1665], ["Si", 0.5, 0.75, 0.1665], ["Si", 0.75, 0.5, 0.1665], ["Si", 0.125, 0.125, 0.1249], ["Si", 0.375, 0.375, 0.1249], ["Si", 0.125, 0.625, 0.1249], ["Si", 0.375, 0.875, 0.1249], ["Si", 0.625, 0.125, 0.1249], ["Si", 0.875, 0.375, 0.1249], ["Si", 0.625, 0.625, 0.1249], ["Si", 0.875, 0.875, 0.1249], ["Si", 0.9996, 0.0026, 0.0816], ["Si", 0.2473, 0.2523, 0.0825], ["Si", 0.0002, 0.4958, 0.0812], ["Si", 0.2518, 0.7499, 0.0838], ["Si", 0.4986, 0.9998, 0.0835], ["Si", 0.7555, 0.2492, 0.081], ["Si", 0.4958, 0.5006, 0.0841], ["Si", 0.7551, 0.7469, 0.0854], ["Si", 0.1238, 0.3681, 0.0366], ["Si", 0.3698, 0.1257, 0.0417], ["Si", 0.131, 0.8778, 0.0426], ["Si", 0.3713, 0.6218, 0.0414], ["Si", 0.6227, 0.3814, 0.0431], ["Si", 0.885, 0.1269, 0.0346], ["Si", 0.6319, 0.8708, 0.0458], ["Si", 0.8707, 0.6241, 0.0415], ["Si", 0.033, 0.224, 0.9898], ["Si", 0.2358, 0.0175, 0.9997], ["Si", 0.0188, 0.7358, 0.0056], ["Si", 0.2232, 0.523, 0.9989], ["Si", 0.5245, 0.2277, 0.0048], ["Si", 0.7197, 0.0205, 0.0024], ["Si", 0.525, 0.7304, 0.008], ["Si", 0.7195, 0.5237, 0.0016], ["O", 0.7322, 0.8363, 0.8421], ["O", 0.2753, 0.3674, 0.6394], ["O", 0.8814, 0.5172, 0.8097], ["O", 0.4973, 0.5246, 0.4601], ["O", 0.0049, 0.7506, 0.6903], ["O", 0.5747, 0.0114, 0.4605], ["Al", 0.8925, 0.311, 0.7951], ["Al", 0.3855, 0.1805, 0.5337], ["Si", 0.7355, 0.4918, 0.8254], ["O", 0.4223, 0.2193, 0.8424], ["O", 0.1132, 0.0256, 0.7861], ["O", 0.3265, 0.1639, 0.747], ["O", 0.4776, 0.845, 0.5923], ["Si", 0.5659, 0.3371, 0.7057], ["O", 0.8408, 0.6725, 0.9116], ["O", 0.3707, 0.5881, 0.7982], ["O", 0.6761, 0.2949, 0.4727], ["Al", 0.2882, 0.3014, 0.8436], ["O", 0.5343, 0.22, 0.9541], ["Al", 0.9375, 0.1126, 0.6295], ["O", 0.1787, 0.334, 0.8773], ["O", 0.5163, 0.7859, 0.8156], ["Al", 0.8411, 0.2453, 0.7159], ["O", 0.6178, 0.8867, 0.5292], ["O", 0.3009, 0.9693, 0.957], ["Si", 0.4717, 0.0825, 0.8475], ["O", 0.6869, 0.0493, 0.6425], ["O", 0.7089, 0.1976, 0.8963], ["Si", 0.6456, 0.5905, 0.4642], ["O", 0.5188, 0.7068, 0.7345], ["O", 0.8886, 0.0779, 0.5813], ["O", 0.4675, 0.3512, 0.7422], ["O", 0.8871, 0.9996, 0.8131], ["O", 0.9837, 0.7978, 0.9614], ["O", 0.2342, 0.3696, 0.7174], ["O", 0.8869, 0.4092, 0.8914], ["Al", 0.5135, 0.6441, 0.7864], ["O", 0.0089, 0.5841, 0.7459], ["Al", 0.3668, 0.2417, 0.6333], ["O", 0.1339, 0.1145, 0.9834], ["O", 0.6747, 0.586, 0.5118], ["O", 0.6733, 0.2248, 0.7137], ["Si", 0.969, 0.7413, 0.9158], ["O", 0.4132, 0.3179, 0.5077], ["Si", 0.2526, 0.633, 0.8244], ["O", 0.5035, 0.033, 0.706], ["Si", 0.594, 0.5335, 0.5499], ["O", 0.3174, 0.9325, 0.7428], ["O", 0.2697, 0.3499, 0.7947], ["O", 0.7445, 0.3397, 0.8211], ["Si", 0.9905, 0.8967, 0.6925], ["O", 0.2584, 0.5032, 0.4934], ["O", 0.6233, 0.3858, 0.552], ["O", 0.3545, 0.3774, 0.4268], ["O", 0.0748, 0.0117, 0.4564], ["O", 0.5796, 0.144, 0.5268], ["Si", 0.1889, 0.027, 0.6461], ["O", 0.7613, 0.6682, 0.729], ["O", 0.0187, 0.1497, 0.5161], ["Al", 0.8075, 0.2821, 0.8695], ["Al", 0.3684, 0.6905, 0.7062], ["O", 0.6245, 0.1247, 0.0187], ["Al", 0.2448, 0.941, 0.7903], ["O", 0.4167, 0.8429, 0.8956], ["O", 0.1714, 0.2323, 0.4543], ["O", 0.69, 0.0248, 0.9523], ["Al", 0.6012, 0.1212, 0.6781], ["O", 0.007, 0.2678, 0.9429], ["O", 0.2536, 0.5038, 0.9485], ["Si", 0.3757, 0.8527, 0.624], ["Si", 0.0939, 0.6447, 0.71], ["O", 0.1198, 0.578, 0.8146], ["Si", 0.7471, 0.9141, 0.6444], ["Al", 0.389, 0.8358, 0.8465], ["Si", 0.6141, 0.1262, 0.9254], ["O", 0.2133, 0.738, 0.4577], ["O", 0.6707, 0.7263, 0.4474], ["O", 0.3057, 0.0981, 0.6697], ["Al", 0.8908, 0.859, 0.8391], ["O", 0.0979, 0.118, 0.6251], ["O", 0.8969, 0.947, 0.6557], ["Si", 0.1348, 0.1197, 0.4854], ["O", 0.2614, 0.0993, 0.5117], ["Al", 0.7423, 0.5144, 0.7367], ["Si", 0.8828, 0.1253, 0.5348], ["Si", 0.9895, 0.6173, 0.7939], ["Si", 0.3636, 0.8442, 0.941], ["Si", 0.6429, 0.0108, 0.5048], ["O", 0.9517, 0.254, 0.8431], ["O", 0.5804, 0.0256, 0.8181], ["O", 0.95, 0.7527, 0.8033], ["O", 0.1275, 0.5424, 0.6753], ["Si", 0.6363, 0.8881, 0.8107], ["O", 0.7262, 0.4991, 0.4384], ["O", 0.648, 0.5427, 0.7872], ["O", 0.515, 0.0623, 0.894], ["O", 0.7576, 0.462, 0.9587], ["O", 0.7907, 0.041, 0.5058], ["O", 0.1097, 0.6203, 0.9951], ["Si", 0.3957, 0.4608, 0.4996], ["O", 0.2555, 0.7882, 0.8183], ["O", 0.3834, 0.7996, 0.6677], ["Al", 0.6223, 0.7934, 0.5727], ["O", 0.6813, 0.8437, 0.6828], ["O", 0.6861, 0.5277, 0.8687], ["Si", 0.2528, 0.4579, 0.6772], ["O", 0.2205, 0.6999, 0.7283], ["O", 0.3547, 0.9909, 0.8309], ["O", 0.841, 0.3844, 0.7457], ["O", 0.619, 0.6295, 0.9886], ["O", 0.073, 0.6314, 0.9074], ["O", 0.0247, 0.5434, 0.4555], ["O", 0.3884, 0.8776, 0.4306], ["O", 0.2587, 0.74, 0.941], ["O", 0.4497, 0.5404, 0.5374], ["Si", 0.6612, 0.7748, 0.7254], ["O", 0.3707, 0.5451, 0.6849], ["O", 0.2547, 0.9292, 0.6146], ["Al", 0.0298, 0.3232, 0.8937], ["O", 0.6709, 0.8722, 0.7627], ["O", 0.6176, 0.6339, 0.5842], ["Si", 0.6687, 0.2744, 0.5218], ["O", 0.1239, 0.9539, 0.683], ["O", 0.8938, 0.2045, 0.6698], ["O", 0.2866, 0.6082, 0.8723], ["O", 0.5062, 0.2595, 0.6657], ["O", 0.8072, 0.2542, 0.5376], ["O", 0.4764, 0.8113, 0.9698], ["Si", 0.9693, 0.0361, 0.7753], ["Al", 0.7897, 0.5256, 0.9122], ["O", 0.9805, 0.8484, 0.8822], ["O", 0.7423, 0.8393, 0.6039], ["O", 0.8936, 0.3552, 0.4304], ["Al", 0.1614, 0.5978, 0.4694], ["O", 0.6424, 0.4588, 0.6999], ["O", 0.9391, 0.9539, 0.7344], ["Si", 0.2169, 0.6167, 0.9179], ["Si", 0.3234, 0.3124, 0.7514], ["Si", 0.3633, 0.0506, 0.7178], ["O", 0.877, 0.8704, 0.4315], ["O", 0.3872, 0.1792, 0.5868], ["O", 0.921, 0.1793, 0.7611]]}, "definitions": "The barrier for holes is the channel's valence edge less the insulator's, and that for electrons is the insulator's conduction edge less the channel's. By our own rule, the glass's valence edge passes over one filled level for every 20 anions, which in oxides usually puts it 0.2 to 0.7 eV under the highest, and with nitrogen can put it further. Its conduction edge passes over up to as many empty levels that are spread over fewer than ten atoms.", "run_times": ["r²SCAN and HSE06 on the channel's crystal in our DFT code (8 atoms): 26 s on 16 vCPUs (Intel Xeon).", "melt, quench and vibrations of the glass with PET-MAD, 6 runs (112 atoms): 2,626 to 3,510 s each on 4 vCPUs (AMD EPYC).", "r²SCAN relaxation of the glass in our DFT code, 6 runs (112 atoms): 91 to 248 s each on 16 vCPUs (AMD EPYC, Intel Xeon).", "levels of the glass in our DFT code, once with HSE06 and twice with dielectric-dependent PBE0, 6 runs (112 atoms): 170 to 353 s each on 16 vCPUs (AMD EPYC, Intel Xeon).", "melt and quench of the insulator on the channel with PET-MAD, 10 runs (230 atoms): 615 to 1,638 s each on 16 vCPUs (AMD EPYC, Intel Xeon).", "r²SCAN relaxation of the stack in our DFT code, 10 runs (230 atoms): 95 to 227 s each on 16 vCPUs (AMD EPYC, Intel Xeon)."]}